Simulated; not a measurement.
{"material": "P6₃/mmc Re(10-10) on I4/mcm FeSn₂(110)", "family": "joints between two conductors", "design": {"substrate": "FeSn2", "film": "Re", "fit": 1}, "method": "One abrupt interface between two stoichiometric slabs in vacuum, at 0 K, with the film strained to the substrate. Indices are on the axes of each space group's standard setting. Each crystal was relaxed beforehand in r²SCAN+rVV10 in VASP. The learned potential PET-MAD ranked its faces and endings, and with D3 chose the arrangement, and but for magnetic metals and some other magnets set the film's thinning and inner displacements and each slab's far face, which DFT holds as they are. r²SCAN+rVV10 in our DFT code (PAW, 480 eV, dipole correction) relaxed up to 6 Å on each side of the interface, and the same atoms of each slab alone, for up to three pairs of endings. The values are those of the pair with the highest work of separation less the cost of its two cuts, which is the potential's less what the bare slabs gain in DFT.", "check_against_measurements": {"summary": "The works were compared with published values for 30 pairs. The 6 pairs of solid elements, whose values rest on estimated surface energies, were 0.27 J/m² off (root mean square), but the 24 of a metal on a carbide, nitride or boride, mostly measured as liquid drops and then raised by 28% (the median by which the solid metals' calculated surface energies exceed their liquids' measured surface tensions), were 1.3 J/m² too high on average, and their differences hardly beat predicting none (1.15 against 1.26 J/m²). The work functions of 41 faces, nearly all of elements, were 0.31 eV off, and 0.11 eV too low on average. Works between other compounds, and the distance, are unchecked. About a fifth of the library was added after this comparison: most of its magnets, ordered alloys and semimetals, every crystal of over 24 atoms, and those with Pr, Nd or a noble gas.", "properties": {"work of separation": {"bar": "missed, with an error in a change of 1.18 J/m², against a bar of 0.45 and 1.44 for predicting no change", "least_change_taken_as_resolved": "1.45 J/m²"}, "contact potential": {"bar": "missed, with an error in a change of 0.41 eV, against a bar of 0.30 and 0.82 for predicting no change", "least_change_taken_as_resolved": "0.45 eV"}}}, "warnings": ["r²SCAN often makes a magnetic metal's moments too large, as it may FeSn₂'s.", "Nothing tests how far the two crystals would react in time, or whether this interface could be grown. Other faces, endings or oxygen contents can give very different values."], "substrate": {"formula": "FeSn2", "space_group": "I4/mcm", "lattice_lengths_A": [6.555, 6.555, 5.298], "face": "(110)", "cells_in_the_ending": 1, "outer_planes_before_relaxing": "Sn₂, Fe₄ at 0.8 Å, Sn₂ at 1.6 Å", "on_the_relaxed_bare_face": "each element's outermost atom lies at a depth of 0.0 Å for Sn and 1.0 Å for Fe", "space_group_note": "The group is that without the spins. The cell was relaxed in a magnetic order of lower symmetry.", "bare_work_function_eV": 4.48}, "film": {"formula": "Re", "space_group": "P6_3/mmc", "lattice_lengths_A": [2.751, 2.751, 4.448], "face": "(10-10)", "cells_in_the_ending": 1, "outer_planes_before_relaxing": "Re, Re at 0.8 Å, Re at 2.4 Å", "note": "The lattice lengths are the unstrained crystal's, and the bare levels the strained film's.", "bare_work_function_eV": 4.83}, "fit": "4 cells of Re(10-10) on 1 of FeSn₂(110), with [1-21-3] along [001], in 49.1 Å² and 76 atoms; the film is strained by +3.4% and −3.0% in the plane and +0.2% along its normal", "values": {"work_of_separation_J_per_m2": 3.57, "shortest_distance_across_A": 2.6, "contact_potential_eV": 0.35}, "standard_errors": {}, "definitions": {"work_of_separation_J_per_m2": "The energy to part the interface into two relaxed slabs, with the film still strained.", "shortest_distance_across_A": "The shortest distance between an atom of the substrate and one of the film.", "contact_potential_eV": "The film's work function less the substrate's, on the bare faces that join."}, "search": ["the learned potential PET-MAD, with D3's dispersion, relaxed 30 placings of 3 pairs of endings, and has a work of separation of 4.39 J/m² for this one", "FeSn₂ ends, before relaxing and in one cell of its face, in Sn₂, Fe₄ at 0.8 Å, Sn₂ at 1.6 Å", "Re ends, before relaxing and in one cell of its face, in Re, Re at 0.8 Å, Re at 2.4 Å", "the potential has no spin, and was given Cr in place of Fe", "in the search, magnetic FeSn₂ kept its bulk's structure throughout"], "other_endings": [], "bonding": "shortest distance across 2.60 Å (Re–Fe, the film's atom first); contacts within 1.17 times their covalent radii and 0.7 Å of both atoms' shortest: Re–Fe 24.4 per nm² at 2.60–2.98 Å, Re–Sn 24.4 per nm² at 2.74–3.13 Å", "magnetism": ["bulk FeSn₂ is antiferromagnetic, with 2.4 µB on Fe, which came lowest from 7 collinear starts in VASP's r²SCAN before it was relaxed, by 20 meV for each magnetic atom; longer and non-collinear orders weren't tried, and the real crystal's may differ", "in our DFT code's spheres, which differ from VASP's, its magnetic atoms nearest the interface have 2.5 to 2.6 µB on Fe, against 2.7 µB on Fe at the bare face; inside the slab they have 2.5 µB on Fe", "FeSn₂'s cells are counted as magnetic ones, and its slab's moments needn't cancel", "with spins started as in the bulk, the joined cell has 0.0 µB, and its parts 0.0"], "moments_of_the_structures_atoms_bohr_magnetons": [0.05, 0.05, -0.05, -0.05, 0.0, -0.0, 2.57, 2.56, -2.57, -2.56, -0.0, 0.0, 0.0, 0.0, -0.0, -0.0, -0.0, 0.0, 2.48, 2.48, -2.48, -2.48, -0.0, 0.0, -0.01, -0.01, 0.01, 0.01, 0.0, -0.0, 2.65, 2.46, -2.65, -2.46, 0.0, -0.0, 0.0, -0.0, 0.0, 0.0, -0.01, 0.0, -0.0, 0.0, 0.03, 0.01, 0.0, -0.0, -0.0, -0.01, -0.01, 0.0, 0.0, 0.05, 0.03, 0.01, -0.0, 0.0, -0.0, -0.0, 0.01, -0.0, 0.0, -0.0, -0.03, -0.01, -0.0, 0.0, 0.0, 0.01, 0.01, -0.0, -0.0, -0.05, -0.03, -0.01], "structure": {"cell_A": [[5.298, 0.0, 0.0], [0.0, 9.27, 0.0], [0.0, 0.0, 38.4]], "symbols": "Sn Sn Sn Sn Sn Sn Fe Fe Fe Fe Sn Sn Sn Sn Sn Sn Sn Sn Fe Fe Fe Fe Sn Sn Sn Sn Sn Sn Sn Sn Fe Fe Fe Fe Sn Sn Re Re Re Re Re Re Re Re Re Re Re Re Re Re Re Re Re Re Re Re Re Re Re Re Re Re Re Re Re Re Re Re Re Re Re Re Re Re Re Re", "substrate_atoms": 36, "positions_from_the_learned_potential_A": [[2.65, 3.81, 7.19], [0.0, 5.46, 7.19], [0.0, 8.45, 7.19], [2.65, 0.82, 7.19], [0.0, 2.32, 8.68], [2.65, 6.95, 8.68], [1.32, 0.0, 9.51], [3.97, 0.0, 9.51], [3.97, 4.63, 9.51], [1.32, 4.63, 9.51], [2.65, 2.32, 10.33], [0.0, 6.95, 10.33], [2.65, 8.45, 11.82], [0.0, 0.82, 11.82], [0.0, 3.81, 11.82], [2.65, 5.46, 11.82], [0.0, 6.95, 13.32], [2.65, 2.32, 13.32], [1.32, 4.63, 14.14], [3.97, 4.63, 14.14], [3.97, 0.0, 14.14], [1.32, 0.0, 14.14], [2.65, 6.95, 14.96], [0.0, 2.32, 14.96], [2.65, 3.81, 16.46], [0.0, 5.46, 16.46], [0.0, 8.45, 16.46], [2.65, 0.82, 16.46], [0.0, 2.32, 17.95], [2.65, 6.95, 17.95], [1.32, 0.0, 18.78], [3.97, 0.0, 18.78], [3.97, 4.63, 18.78], [1.32, 4.63, 18.78], [2.65, 2.32, 19.6], [0.0, 6.95, 19.6], [3.3, 3.48, 31.21], [0.66, 3.48, 30.57], [2.65, 2.32, 28.97], [5.29, 2.32, 28.17], [3.31, 3.47, 26.57], [0.67, 3.47, 25.77], [2.64, 2.32, 24.21], [5.3, 2.32, 23.4], [3.33, 3.5, 21.86], [0.51, 3.55, 20.96], [4.63, 5.79, 31.21], [1.99, 5.8, 30.57], [3.97, 4.63, 28.97], [1.32, 4.64, 28.17], [4.63, 5.79, 26.57], [1.98, 5.8, 25.77], [3.97, 4.63, 24.19], [1.32, 4.64, 23.34], [4.62, 5.77, 21.87], [2.14, 5.72, 20.96], [0.65, 8.11, 31.21], [3.31, 8.12, 30.57], [5.3, 6.95, 28.97], [2.64, 6.95, 28.17], [0.66, 8.11, 26.57], [3.31, 8.11, 25.77], [5.29, 6.96, 24.21], [2.65, 6.95, 23.4], [0.67, 8.14, 21.86], [3.15, 8.19, 20.96], [1.98, 1.16, 31.21], [4.63, 1.16, 30.57], [1.32, 9.27, 28.97], [3.97, 0.0, 28.17], [1.99, 1.16, 26.57], [4.63, 1.16, 25.77], [1.32, 0.0, 24.19], [3.97, 0.0, 23.34], [1.97, 1.14, 21.87], [4.79, 1.09, 20.96]], "relaxed_positions_A": [[2.65, 3.81, 7.19], [0.0, 5.46, 7.19], [0.0, 8.45, 7.19], [2.65, 0.82, 7.19], [0.0, 2.32, 8.68], [2.65, 6.95, 8.68], [1.32, 0.0, 9.51], [3.97, 0.0, 9.51], [3.97, 4.63, 9.51], [1.32, 4.63, 9.51], [2.65, 2.32, 10.33], [0.0, 6.95, 10.33], [2.65, 8.45, 11.82], [0.0, 0.82, 11.82], [0.0, 3.81, 11.82], [2.65, 5.46, 11.82], [0.0, 6.95, 13.32], [2.65, 2.32, 13.32], [1.32, 4.63, 14.14], [3.97, 4.63, 14.14], [3.97, 0.0, 14.14], [1.32, 0.0, 14.14], [2.65, 6.95, 15.01], [0.0, 2.32, 15.01], [2.65, 3.81, 16.44], [-0.0, 5.46, 16.44], [0.0, 8.45, 16.44], [2.65, 0.82, 16.44], [-0.0, 2.32, 18.14], [2.65, 6.95, 18.14], [1.32, 0.0, 19.13], [3.97, 0.0, 18.75], [3.97, 4.64, 19.13], [1.32, 4.64, 18.75], [2.65, 2.32, 19.4], [-0.0, 6.95, 19.4], [3.3, 3.48, 31.19], [0.66, 3.48, 30.54], [2.65, 2.32, 28.95], [5.29, 2.32, 28.15], [3.31, 3.48, 26.54], [0.65, 3.48, 25.74], [2.65, 2.32, 24.18], [5.3, 2.32, 23.35], [3.32, 3.48, 21.8], [0.52, 3.55, 20.97], [4.63, 5.8, 31.19], [1.99, 5.8, 30.54], [3.97, 4.64, 28.95], [1.32, 4.64, 28.15], [4.64, 5.79, 26.54], [1.99, 5.79, 25.74], [3.97, 4.64, 24.14], [1.32, 4.64, 23.31], [4.63, 5.79, 21.8], [2.13, 5.73, 20.97], [0.66, 8.11, 31.19], [3.31, 8.12, 30.54], [5.3, 6.95, 28.95], [2.64, 6.96, 28.15], [0.66, 8.11, 26.54], [3.3, 8.12, 25.74], [5.3, 6.95, 24.18], [2.65, 6.95, 23.35], [0.67, 8.12, 21.8], [3.17, 8.18, 20.97], [1.98, 1.16, 31.19], [4.64, 1.17, 30.54], [1.32, 9.27, 28.95], [3.97, 0.0, 28.15], [1.99, 1.16, 26.54], [4.64, 1.16, 25.74], [1.32, 0.0, 24.14], [3.97, 0.0, 23.31], [1.98, 1.15, 21.8], [4.78, 1.09, 20.97]], "largest_force_eV_per_A": 0.073}, "run_times": ["structure search with the learned potential PET-MAD and D3 (76 atoms): 92 s on 16 vCPUs (Intel Xeon).", "r²SCAN+rVV10 relaxation of a slab in our DFT code, 3 runs (36 to 76 atoms): 35 to 940 s each on 16 vCPUs (AMD EPYC, Intel Xeon).", "r²SCAN+rVV10 single point of a slab in our DFT code (76 atoms): 260 s on 60 vCPUs (AMD EPYC).", "r²SCAN+rVV10 single point of a slab in our DFT code, 2 runs (36 to 40 atoms): 30 to 101 s each on 16 vCPUs (AMD EPYC)."]}